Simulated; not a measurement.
{"formula": "Hf2RuPdSb2", "space_group": "I-42d", "property": "orbital make-up of the electronic states", "method": {"name": "r²SCAN, with Löwdin's projections of the states", "program": "our DFT code", "known_error": "In our tests on 61 crystals, our DFT code and VASP agreed within 0.05 eV on a centre and 1 point on a share nine times in ten, but another choice of orbitals often changes a share by 10 to 60% of itself, and typically moves a centre by 0.1 eV, or by 0.3 for an early metal's d and 0.7 for a metal's p."}, "notes": ["Our DFT code projects the states on free atoms' orbitals, made orthogonal by Löwdin's method, and our own script averages over energy, so counts and shares are approximate.", "A shell's centre is the mean energy of the middle 80% of its filled states, over all its element's atoms, and its marks are the means around their 10% and 90% points. Its count includes its share of the bonds, so a formally empty shell has one too.", "Energies are from the valence-band top, and states are counted down to −12 eV, or −17 for Hf 5d, Sb 5s and Sb 5p. A shell may have gaps between its marks, so its centre is a mean and needn't be a level. Weight in a distant band can pull a mark far out, and the centre too.", "The shares of the highest filled and the lowest empty state are means over any states that are degenerate with them. Those within 0.3 eV can differ, since a flatter band nearby can outweigh that state.", "The rest of the states lies in shells that aren't named, such as most elements' outer s, or in no orbital, as between the atoms. Most metals' empty p shells aren't projected on, so their neighbours' counts and shares take in part of that weight.", "These states are calculated without spin–orbit coupling, which would split Hf 5d and Sb 5p."], "caution": "The crystal's structure or ground state is in some doubt; see the notes after the results.", "structure": {"cell": {"a": 6.305, "c": 12.571}, "sites": [["Hf", "8d", 0.244, 0.25, 0.125], ["Ru", "4a", 0, 0, 0], ["Pd", "4b", 0, 0, 0.5], ["Sb", "8d", 0.7554, 0.25, 0.125]], "relaxed_in": "r²SCAN", "starting_structure": "a calculated one from the Open Quantum Materials Database"}, "values": {"filled_shells": {"Hf 5d": {"electrons_per_atom": 2.9, "centre_eV": -2.32, "lower_mark_eV": -6.5, "upper_mark_eV": -0.4}, "Ru 4d": {"electrons_per_atom": 7.6, "centre_eV": -2.12, "lower_mark_eV": -4.1, "upper_mark_eV": -0.7}, "Pd 4d": {"electrons_per_atom": 9.2, "centre_eV": -4.25, "lower_mark_eV": -5.3, "upper_mark_eV": -2.7}, "Sb 5s": {"electrons_per_atom": 1.5, "centre_eV": -10.14, "lower_mark_eV": -10.8, "upper_mark_eV": -6.3}, "Sb 5p": {"electrons_per_atom": 3.6, "centre_eV": -3.54, "lower_mark_eV": -5.6, "upper_mark_eV": -0.9}}, "shares_within_0.3_eV_of_the_valence_band_top_percent": {"Hf 5d": 60, "Ru 4d": 18, "Sb 5p": 14, "Pd 4d": 1, "the rest": 6}, "shares_within_0.3_eV_of_the_conduction_band_bottom_percent": {"Hf 5d": 59, "Ru 4d": 13, "Sb 5p": 12, "Pd 4d": 11, "Sb 5s": 1, "the rest": 4}, "shares_of_the_highest_filled_state_percent": {"Hf 5d": 87, "Sb 5p": 7, "the rest": 6}, "shares_of_the_lowest_empty_state_percent": {"Hf 5d": 58, "Pd 4d": 14, "Ru 4d": 13, "Sb 5p": 11, "Sb 5s": 1, "the rest": 4}}, "ground_state": {"method": "r²SCAN", "program": "our DFT code", "energy_above_hull_meV_per_atom": 0, "magnetic_order": "none"}, "notes_on_the_results": {"notes": ["The remaining notes are on the crystal's structure and ground state.", "Without spin–orbit coupling, a narrow gap in r²SCAN of a compound of Sb, Te, Hg or Tl can be too wide as well as too narrow."]}, "run_times": {"this_property": ["Our DFT code, r²SCAN single point with density of states (12 atoms, 5×5×5 k-mesh, 10×10×10 k-mesh for the density of states): 49 s on 16 vCPUs (AMD EPYC)."]}}